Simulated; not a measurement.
{"formula": "Y2AuGa", "space_group": "P2_1/m", "property": "orbital make-up of the electronic states", "method": {"name": "r²SCAN, with Löwdin's projections of the states", "program": "our DFT code", "known_error": "In our tests on 61 crystals, our DFT code and VASP agreed within 0.05 eV on a centre and 1 point on a share nine times in ten, but another choice of orbitals often changes a share by 10 to 60% of itself, and typically moves a centre by 0.1 eV, or by 0.3 for an early metal's d and 0.7 for a metal's p."}, "notes": ["Our DFT code projects the states on free atoms' orbitals, made orthogonal by Löwdin's method, and our own script averages over energy, so counts and shares are approximate.", "A shell's centre is the mean energy of the middle 80% of its filled states, over all its element's atoms, and its marks are the means around their 10% and 90% points. Its count includes its share of the bonds, so a formally empty shell has one too.", "Energies are from the Fermi level, and states are counted down to −12 eV, or −17 for Y 4d, Ga 4s and Ga 4p. A shell may have gaps between its marks, so its centre is a mean and needn't be a level. Weight in a distant band can pull a mark far out, and the centre too.", "Densities of states are of both spins, and are converged to about 5%, except beside narrow peaks and in dips. Those at the Fermi level are averaged over about 0.1 eV, so beside a steep edge they take in its tail.", "The rest of the states lies in shells that aren't named, such as most elements' outer s, or in no orbital, as between the atoms. Most metals' empty p shells aren't projected on, so their neighbours' counts and shares take in part of that weight.", "The d shell of Y is wide enough to take in part of the neighbours' states, so its weight in the filled states and at the Fermi level can be too high.", "These states are calculated without spin–orbit coupling, which would split Au 5d."], "values": {"filled_shells": {"Y 4d": {"electrons_per_atom": 1.9, "centre_eV": -2.18, "lower_mark_eV": -5.8, "upper_mark_eV": -0.4}, "Au 5d": {"electrons_per_atom": 9.5, "centre_eV": -5.21, "lower_mark_eV": -5.5, "upper_mark_eV": -4.7}, "Ga 4s": {"electrons_per_atom": 1.3, "centre_eV": -6.2, "lower_mark_eV": -7.7, "upper_mark_eV": -3.1}, "Ga 4p": {"electrons_per_atom": 2.7, "centre_eV": -1.69, "lower_mark_eV": -5.1, "upper_mark_eV": -0.4}}, "states_at_the_fermi_level_per_eV_per_atom": 0.37, "mean_states_per_eV_per_atom_in_ranges_from_the_fermi_level": {"−1.5 to 0 eV": 0.71, "−0.3 to 0 eV": 0.4, "0 to 0.3 eV": 0.58, "0 to 1.5 eV": 0.77}, "shares_at_the_fermi_level_percent": {"Y 4d": 63, "Ga 4p": 19, "Au 5d": 3, "Ga 4s": 1, "the rest": 14}, "states_at_the_fermi_level_per_eV_per_atom_of_its_element": {"Y 4d": 0.47, "Au 5d": 0.051, "Ga 4s": 0.012, "Ga 4p": 0.28}}, "structure": {"cell": {"a": 5.887, "b": 4.441, "c": 7.781, "beta": 109.65}, "sites": [["Y", "2e", 0.2159, 0.25, 0.4353], ["Y", "2e", 0.2222, 0.25, 0.9216], ["Au", "2e", 0.6507, 0.25, 0.2906], ["Ga", "2e", 0.6714, 0.25, 0.7918]], "relaxed_in": "r²SCAN", "starting_structure": "a calculated one from the Alexandria database"}, "ground_state": {"method": "r²SCAN", "program": "our DFT code", "energy_above_hull_meV_per_atom": 31, "magnetic_order": "none"}, "notes_on_the_results": {"notes": ["Within 1.5 eV of the Fermi level the density of states, per eV and atom and averaged over about 0.1 eV, is highest (1.07) at −0.55 eV. It stays above half of that from −1.58 to −0.28 eV, which reaches beyond those 1.5 eV. Within 1.5 eV of the Fermi level it is lowest (0.33) at −0.05 eV."]}, "run_times": {"this_property": ["Our DFT code, r²SCAN single point with density of states (8 atoms, 280 k-points, 1,620-point k-mesh for the density of states): 30 s on 16 vCPUs (AMD EPYC)."]}}